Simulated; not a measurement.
{"formula": "Fe4SnSb12", "space_group": "Im-3", "property": "Bader charges", "method": {"name": "r²SCAN, with Bader's analysis of the density", "program": "our DFT code", "known_error": "In our tests on over 100 crystals, our DFT code's and VASP's mean charges of an element differed by 0.01 e in the median, and by about 0.3 e at most, in perchlorates, where our DFT code's match a calculation with all the electrons."}, "notes": ["A Bader charge is not an oxidation state: in a salt it's usually smaller, and in an alloy it also counts how the atoms share the space.", "Our own script averages the atoms' charges, and gives any maximum of the density on a bond between two like atoms of a non-metal or metalloid to those atoms.", "Electrons between the atoms, as in an electride, count as an atom's unless the density has a maximum there.", "The values leave out spin–orbit coupling.", "The remaining notes are on the crystal's structure and ground state.", "r²SCAN puts the magnetic metals Cr, Fe and Co too low in energy beside many of their compounds, so one that has been made can seem unstable, most of all where that element is among its competing phases.", "r²SCAN can give a metal moments that are too large, or that the real one lacks, and can choose the wrong order."], "structure": {"cell": {"a": 9.247}, "sites": [["Fe", "8c", 0.25, 0.25, 0.25], ["Sn", "2a", 0, 0, 0], ["Sb", "24g", 0, 0.1578, 0.3361]], "relaxed_in": "r²SCAN", "starting_structure": "a calculated one from the Alexandria database"}, "values": {"mean_charges_e": {"Fe": 0.08, "Sn": 0.43, "Sb": -0.06}, "mean_basin_volumes_Å3": {"Fe": 13.5, "Sn": 25.4, "Sb": 26.3}}, "ground_state": {"method": "r²SCAN", "program": "our DFT code", "energy_above_hull_meV_per_atom": 87, "magnetic_order": "antiferromagnetic"}, "run_times": {"this_property": ["Our DFT code, r²SCAN single point with Bader charges (34 atoms, 108 k-points, spin-polarised): 84 s on 16 vCPUs (AMD EPYC)."]}}